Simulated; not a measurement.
{"formula": "TlMnGaF6", "space_group": "P312", "property": "effective masses", "method": {"name": "r²SCAN+U without spin–orbit coupling or phonons, as the bare bands' conductivity masses, averaged over each edge's carriers at 300 K", "program": "The DFT code and BoltzTraP2 26.3.1"}, "notes": ["A carrier's mass is the harmonic mean over directions.", "The distance to the next band is the least at one k-point, among the states within 0.1 eV of the edge.", "A density-of-states mass is that of one band with both spins which would hold as many carriers.", "Spin–orbit coupling on its heavy atoms can change the masses markedly.", "The moments are held in their order, which a real crystal may have lost at 300 K. Another order, even of nearly the same energy, can halve or double a heavy mass.", "These masses can depend strongly on the U, and with the same U two codes differed by a quarter in one of our tests. Real carriers in such a crystal may hop as small polarons, which are left out.", "Coordinates of k are in the reciprocal axes of the conventional cell.", "The remaining notes are on the crystal's structure and ground state.", "In our tests on five chlorides and bromides, the gap in r²SCAN with a U was up to 1.5 eV too narrow. We have tested no fluoride, whose gap may be several eV too narrow.", "With spin–orbit coupling a gap in r²SCAN+U is usually too narrow, so it needn't be nearer the real one than the gap without.", "r²SCAN+U can choose the wrong magnetic order, or give one to a crystal that really has none."], "caution": "Some of these results are doubtful; see the notes after them.", "values": {"electron_mass_mₑ": 0.56, "electron_masses_by_direction_mₑ": {"in the ab plane": 0.58, "along c": 0.53}, "electron_density_of_states_mass_mₑ": 0.35, "effective_density_of_conduction_states_at_300_K_per_cm3": 5.2e+18, "conduction_bottom_at": "A", "distance_to_the_next_conduction_band_of_its_spin_eV": 2.26, "distance_to_the_conduction_bottom_of_the_other_spin_eV": 0.25, "hole_mass_mₑ": 8.8, "hole_masses_by_direction_mₑ": {"in the ab plane": 8.9, "along c": 8.7}, "hole_density_of_states_mass_mₑ": 6.3, "effective_density_of_valence_states_at_300_K_per_cm3": 4e+20, "valence_top_at": "near k = (0.67, −0.33, 0.25)", "distance_to_the_next_valence_band_of_its_spin_eV": 0.0, "distance_to_the_valence_top_of_the_other_spin_eV": 1.15}, "structure": {"cell": {"a": 5.439, "c": 5.907}, "sites": [["Tl", "1a", 0, 0, 0], ["Mn", "1d", "1/3", "2/3", 0.5], ["Ga", "1f", "2/3", "1/3", 0.5], ["F", "6l", 0.395, 0.0305, 0.682]], "relaxed_in": "r²SCAN+U (U = 1.7 eV on Mn)", "starting_structure": "a calculated one from the Alexandria database"}, "ground_state": {"method": "r²SCAN+U", "program": "dft", "energy_above_hull_meV_per_atom": 22, "magnetic_order": "ferromagnetic", "kind_of_order_is_decided_in_this_method": false}, "notes_on_the_results": {"notes": ["The remaining notes are on the crystal's structure and ground state.", "The magnetic order is undecided, since the lowest states are too close to rank with confidence.", "The gap depends on the order: in r²SCAN+U and on the same k-points, another state, with opposed spins and no net moment, has a gap that is 0.18 eV wider."], "on_the_method": {"known_error": "We have no test on magnets or on bands as narrow as its holes', whose masses depend strongly on the functional and the U, and whose real carriers often hop as small polarons."}}, "run_times": {"this_property": ["r²SCAN+U single point with band energies, 5 runs (9 atoms, 384 k-points, spin-polarised): from 16 s to 78 s (both of those: bands at 320 k-points) on 16 vCPUs, summing to 3.0 min.", "BoltzTraP2, band interpolation and Boltzmann transport (9 atoms, 4 bands, 225 irreducible k-points): 4 s on 4 vCPUs (AMD EPYC).", "Together these used 48 vCPU-minutes."]}}